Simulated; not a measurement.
{"formula": "MgZnO2", "space_group": "P3m1", "property": "piezoelectric response", "method": {"name": "r²SCAN, from the Berry phases and stresses of strained cells, the Born charges and the vibrations at Γ, at 0 K", "program": "dft", "known_error": "In our tests of r²SCAN on three crystals like wurtzite, d₃₃ was 2 to 20% from the measured one, and a soft crystal's coefficients, or those whose electrons' and atoms' parts largely cancel, can be much further off."}, "notes": ["The coefficients are the independent ones of one domain, in Voigt's notation, with x along a and y in the plane of a and b. e is for a held strain, and d for a free crystal. Both change sign in the inverted crystal.", "The remaining notes are on the crystal's structure and ground state.", "The gap of an oxide of Zn, Cd, In or tetravalent Sn in r²SCAN is often half the real one."], "caution": "The crystal's structure or ground state is in some doubt; see the notes after the results.", "values": {"largest_longitudinal_e_C_per_m2": 2.16, "largest_longitudinal_d_pC_per_N": 37.2, "largest_shear_d_pC_per_N": 70.8, "size_of_hydrostatic_d_pC_per_N": 5.8, "largest_longitudinal_g_mV_m_per_N": 187, "largest_thickness_coupling_k2_percent": 21.8, "largest_shear_thickness_coupling_k2_percent": 54.5, "largest_clamped_film_e31f_C_per_m2": 2.77, "largest_harvesting_figure_GPa": 49.9, "e_C_per_m2": {"e15": -1.33, "e22": 1.16, "e31": -1.06, "e33": 0.12}, "d_pC_per_N": {"d15": -52.0, "d22": 24.0, "d31": -4.1, "d33": 2.4}, "elastic_constants_GPa": {"C11": 184, "C12": 123, "C13": 78.8, "C33": 319, "C44": 31.0, "C14": -5.8}}, "structure": {"cell": {"a": 3.092, "c": 5.162}, "sites": [["Mg", "1a", 0, 0, 0], ["Zn", "1b", "1/3", "2/3", 0.4734], ["O", "1b", "1/3", "2/3", 0.834], ["O", "1c", "2/3", "1/3", 0.2823]], "relaxed_in": "r²SCAN", "starting_structure": "a calculated one from the Alexandria database"}, "ground_state": {"method": "r²SCAN", "program": "dft", "energy_above_hull_meV_per_atom": 89, "magnetic_order": "none"}, "notes_on_the_results": {"notes": ["The longitudinal e is largest in size along (x, y, z) = (0.00, −0.89, 0.45), at −2.16 C/m². Of that, +0.38 comes from the electrons with the atoms held, and −2.54 from the atoms' shifts, to which the vibration at 292 cm⁻¹ (85% O and 12% Zn, by kinetic energy) gives −1.59.", "A plate's most nearly longitudinal thickness vibration has a coupling k² of up to 21.8%, with the plate's normal along (x, y, z) = (0.00, −0.89, 0.46). Along it, the static permittivity with the cell held is 11.2, and the stiffness against stretching is 168 GPa. A shear thickness vibration's k² is up to 54.5%, with the normal along a. Its motion is along (x, y, z) = (0.00, 0.61, 0.79), with an e of 1.77 C/m² in size and a stiffness at zero field of 25.2 GPa. The static permittivity along that normal is 11.7.", "In a film that its substrate holds in the plane, the transverse coefficient e₃₁,f, which is the charge on its faces for a stretch in the plane, is up to 2.77 C/m² in size, with the film's normal along (x, y, z) = (0.57, 0.76, 0.32). With that normal, e₃₁,f is +2.77 C/m² for a stretch along (x, y, z) = (0.00, −0.39, 0.92), against +0.98 for one across that. Of the +2.77, −0.53 comes from the electrons with the atoms held, and +3.30 from the atoms' shifts, to which the vibration at 292 cm⁻¹ (85% O and 12% Zn, by kinetic energy) gives +2.17. The harvesting figure e₃₁,f²/ε is up to 49.9 GPa, with the normal along (x, y, z) = (0.66, 0.66, 0.35), where e₃₁,f is 2.70 C/m² in size and the film's relative permittivity is 16.5.", "In size, the largest longitudinal d is 37.2 pC/N, along (x, y, z) = (0.00, −0.91, 0.41). The largest voltage coefficient g of a plate with electrodes on its faces, which is d over the free crystal's permittivity, both along its normal, is 187 mV m/N, along (x, y, z) = (0.00, −0.84, 0.54). The largest shear coefficient of any cut is 70.8 pC/N in size, with the field along a, and the shear in a plane that contains the field. The hydrostatic coefficient, which is the polarisation that an equal pressure on all sides gives, is 5.8 pC/N in size. For a field along the polar axis, in whichever sense gives the larger result, the least of the three principal strain coefficients is −2.4 pC/N.", "The remaining notes are on the crystal's structure and ground state.", "Another structure of this formula, one from the Materials Project in space group R-3m, lies 39 meV per atom below the crystal."]}, "run_times": {"this_property": ["r²SCAN DFPT Γ-point phonons, permittivity and Born charges with their ground state (4 atoms, 450 k-points, further k-points of its own for the field's response): 20 s on 4 vCPUs (AMD EPYC).", "r²SCAN single point with Berry-phase polarisation, 5 runs (4 atoms, 320 k-points): 6 to 8 s each on 4 vCPUs (AMD EPYC), summing to 36 s.", "Together these used 3.7 vCPU-minutes."]}}